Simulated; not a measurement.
{"material": "amorphous SiO₂/largely crystalline HfO₂ with an oxide layer of 50% Bi and 50% La", "family": "dipole layers between amorphous silica and largely crystalline hafnia", "design": {"dopant": "La", "codopant": "Bi", "share": 50}, "added_cations_1e14_per_cm2": {"Bi": 3.63, "La": 3.63}, "method": "Learned potentials made this structure. NEP89 quenched the two films, and PET-MAD relaxed them, and then, with every mass set to 25 u, melted the middle of the stack at 5000 K, held it at 3200 K for 4.5 ps, cooled it to 1400 K in 9 ps and then to 100 K, and relaxed it. r²SCAN at 500 eV (PAW, Γ point, dipole correction) then relaxed it for up to 12 steps, towards 0.12 eV/Å. Atoms tagged 0 stayed where the potentials put them, and those tagged 2 moved as one body. The undoped stacks' and crystalline oxides' values were calculated beforehand in the DFT code, with the same PAW files. A threshold shift is the vacuum step of a blank, which is the same stack with a layer of HfO₂, less this stack's.", "check_against_measurements": "This method missed its check: for six elements, differences between mean shifts were 0.32 V off, where 0.25 was allowed and predicting no change gives 0.44. That supports a large change's direction, and not its size. The other quantities are unchecked. No measured shift was compared for Bi.", "limits": "There is no silicon channel, gate metal or fixed charge, and the layer was put at the interface by hand. The potentials have no explicit long-range electrostatics. PET-MAD's energies favour large dipoles more than r²SCAN's do, so it probably exaggerates differences between layers. The slab's free faces can set its gap. The melt's height is fixed by an assumed volume for each oxide, which the added thickness mostly repeats.", "note": "This is one small glass. Its step scatters from glass to glass by 0.6 to 1.2 V, depending on the layer, so only the mean of many is a prediction. A state's shares are as the DFT code divides it among the atoms, and another division would give other shares.", "zero_of_the_shifts": "The blank only adds HfO₂ to HfO₂, which should shift nothing, yet its vacuum step lies 0.26 ± 0.05 V from that of the stack with no layer, for an unknown cause. So the zero of these shifts is unsure by about that much, and those from the blank were mostly more negative than the measured ones.", "threshold_shift_of_all_cells_V": {"mean": -0.727, "standard_error": 0.077, "cells": 128, "mean_from_the_stack_with_no_layer": -0.463}, "r2SCAN": {"vacuum_step_hafnia_less_silica_eV": -0.053, "slab_gap_eV": 3.392, "highest_filled_state_shares": {"Si": 0.0, "O": 0.96, "Hf": 0.04, "Bi": 0.0, "La": 0.0}, "lowest_empty_state_shares": {"Si": 0.02, "O": 0.46, "Hf": 0.06, "Bi": 0.44, "La": 0.02}, "threshold_shift_V": -1.343, "largest_force_left_eV_per_angstrom": 0.117, "dopants": {"Bi": {"effective_coordination_number": 3.51, "oxygen_bond_angstrom": 2.158, "share_of_its_oxygens_on_Si": 0.42, "share_of_its_oxygens_on_Hf": 0.5}, "La": {"effective_coordination_number": 5.04, "oxygen_bond_angstrom": 2.426, "share_of_its_oxygens_on_Si": 0.33, "share_of_its_oxygens_on_Hf": 0.67}}, "Si_O_Si_bridges": 42, "oxygens_on_one_Si": 12, "O_O_bonds": 0}, "structure_from_the_learned_potentials": {"cell_angstrom": [10.5, 10.5, 29.0], "elements": "Si O O Si O O O O O O O O O O Si O O O O Si O Si O Si O O O Si O O Si O Si Si O O O O O Si O O Si Si Si Si Si O O O O O O Si Si O O O Si Si Si Si O O O O O O Si Si O O O O Hf O O Hf Hf O O Hf O O O O O Hf Hf O O Hf Hf O O Hf O O O O O Hf O O O Hf Hf Hf O O Hf O O O Hf O O O O O O O O Hf O Hf Hf Hf Hf O O O O O O O O Hf Hf Hf Hf O O O Bi La O O O O Bi O O O La Bi O O La O Bi La O O", "tags": "10011111001101001000000010101101100110010001010000011001001111001111100122122122222111111222112121112121222112121222112211221121211122121222111111111111111111111111", "positions_angstrom": [[5.718, 5.381, 9.6], [6.033, 1.217, 6.045], [3.886, 8.082, 8.361], [4.454, 8.292, 15.906], [1.438, 8.619, 12.948], [0.61, 6.38, 11.695], [0.31, 9.347, 10.166], [7.275, 4.903, 9.955], [4.447, 2.524, 7.772], [1.002, 2.716, 5.008], [0.784, 2.441, 11.265], [9.056, 0.526, 9.925], [8.086, 0.843, 7.731], [1.809, 7.229, 9.558], [3.244, 1.565, 8.301], [6.092, 9.52, 7.577], [2.238, 4.601, 10.588], [9.304, 9.105, 7.78], [6.905, 5.936, 5.774], [1.547, 9.244, 5.612], [5.449, 5.414, 8.024], [9.769, 4.477, 8.241], [0.288, 3.91, 7.14], [2.596, 6.413, 5.735], [3.12, 2.677, 12.377], [10.462, 9.365, 5.333], [8.29, 8.43, 10.008], [6.982, 0.121, 6.747], [8.38, 2.93, 15.176], [5.129, 4.069, 10.415], [2.14, 1.703, 5.623], [7.212, 3.388, 12.196], [5.27, 8.202, 11.182], [4.805, 9.402, 8.548], [7.857, 9.764, 5.679], [9.134, 3.083, 8.822], [3.862, 8.216, 11.975], [8.753, 5.523, 7.55], [1.642, 5.239, 5.137], [2.256, 2.964, 10.956], [5.622, 3.816, 5.872], [9.032, 7.354, 5.716], [8.516, 5.862, 5.986], [3.738, 1.484, 13.408], [4.952, 2.414, 6.221], [0.382, 7.366, 12.995], [9.152, 8.893, 6.144], [4.192, 6.049, 5.715], [2.104, 0.169, 5.071], [2.278, 7.878, 5.03], [9.487, 4.816, 5.126], [2.895, 2.026, 9.794], [2.408, 4.708, 15.656], [5.515, 5.344, 6.388], [2.284, 7.912, 8.112], [5.274, 9.407, 10.099], [2.138, 6.531, 7.29], [2.01, 1.713, 7.259], [9.423, 9.421, 9.388], [3.022, 8.98, 13.122], [1.232, 5.882, 10.259], [6.678, 3.506, 10.713], [3.814, 0.082, 8.139], [1.738, 9.137, 7.215], [10.475, 5.289, 9.438], [0.581, 6.397, 14.265], [5.448, 6.78, 10.37], [9.43, 8.093, 12.87], [8.322, 1.714, 9.064], [0.465, 4.179, 5.55], [3.65, 2.209, 5.273], [6.512, 8.288, 12.227], [7.213, 10.174, 23.926], [1.965, 3.163, 23.943], [8.472, 7.297, 19.965], [1.966, 10.168, 23.931], [4.409, 6.66, 23.992], [1.219, 8.334, 19.827], [5.838, 3.164, 22.451], [9.653, 3.167, 23.989], [7.213, 3.171, 23.919], [0.593, 10.169, 22.459], [9.654, 6.67, 23.983], [2.962, 0.093, 12.859], [6.499, 1.275, 15.537], [9.466, 2.804, 17.587], [0.604, 3.236, 20.259], [7.51, 2.159, 17.116], [10.069, 1.726, 15.419], [1.965, 6.67, 23.941], [4.409, 3.158, 23.987], [0.595, 3.17, 22.468], [2.922, 4.93, 19.973], [0.872, 0.203, 16.151], [9.978, 4.918, 22.174], [5.076, 1.427, 19.52], [2.001, 8.416, 21.979], [8.751, 0.437, 16.62], [5.976, 3.128, 20.353], [3.344, 2.937, 20.047], [7.25, 8.418, 21.974], [10.214, 4.234, 18.689], [9.976, 8.42, 22.168], [3.3, 0.305, 19.062], [2.004, 4.921, 21.986], [8.508, 8.419, 23.556], [3.257, 1.411, 23.564], [1.827, 1.562, 19.793], [2.901, 7.132, 19.847], [7.251, 4.926, 21.97], [2.994, 0.864, 16.893], [4.408, 10.161, 23.99], [0.861, 10.265, 20.321], [9.654, 10.169, 23.982], [8.504, 1.418, 23.553], [7.248, 1.419, 21.968], [3.513, 8.484, 14.555], [8.652, 5.205, 19.573], [9.977, 1.422, 22.169], [4.722, 1.412, 22.168], [4.015, 6.96, 16.734], [7.413, 7.096, 18.212], [4.727, 4.915, 22.176], [3.257, 8.41, 23.565], [4.636, 5.211, 19.011], [6.592, 4.81, 19.571], [8.505, 4.918, 23.556], [10.058, 9.502, 17.226], [5.839, 10.164, 22.457], [1.698, 5.011, 18.398], [0.088, 6.774, 20.35], [9.128, 8.276, 16.009], [2.001, 1.423, 21.98], [4.725, 8.412, 22.174], [1.626, 1.98, 17.875], [7.215, 6.67, 23.935], [9.433, 8.772, 19.056], [0.596, 6.669, 22.464], [5.844, 6.665, 22.462], [3.26, 4.912, 23.57], [6.673, 2.754, 14.062], [6.81, 4.054, 17.683], [5.532, 10.101, 20.332], [6.027, 8.247, 15.545], [1.757, 4.467, 13.724], [4.818, 8.279, 19.145], [1.298, 8.557, 17.865], [6.354, 6.739, 20.378], [4.453, 2.094, 17.559], [4.106, 9.573, 16.854], [8.123, 7.061, 11.506], [6.966, 2.172, 9.831], [3.308, 1.656, 14.961], [9.403, 0.599, 13.884], [0.22, 0.367, 11.952], [8.121, 6.385, 16.388], [0.656, 2.884, 14.309], [5.317, 1.421, 13.167], [7.489, 9.832, 14.753], [9.978, 5.712, 17.191], [1.538, 6.478, 16.62], [4.466, 4.286, 16.703], [5.625, 4.154, 14.782], [6.76, 1.146, 18.557]]}, "structure_after_r2SCAN": {"cell_angstrom": [10.5, 10.5, 29.0], "elements": "Si O O Si O O O O O O O O O O Si O O O O Si O Si O Si O O O Si O O Si O Si Si O O O O O Si O O Si Si Si Si Si O O O O O O Si Si O O O Si Si Si Si O O O O O O Si Si O O O O Hf O O Hf Hf O O Hf O O O O O Hf Hf O O Hf Hf O O Hf O O O O O Hf O O O Hf Hf Hf O O Hf O O O Hf O O O O O O O O Hf O Hf Hf Hf Hf O O O O O O O O Hf Hf Hf Hf O O O Bi La O O O O Bi O O O La Bi O O La O Bi La O O", "tags": "10011111001101001000000010101101100110010001010000011001001111001111100122122122222111111222112121112121222112121222112211221121211122121222111111111111111111111111", "positions_angstrom": [[5.731, 5.419, 9.594], [6.033, 1.217, 6.045], [3.886, 8.082, 8.361], [4.395, 8.502, 15.807], [1.434, 8.74, 12.822], [0.596, 6.427, 11.663], [0.309, 9.418, 10.16], [7.289, 4.942, 9.912], [4.447, 2.524, 7.772], [1.002, 2.716, 5.008], [0.78, 2.472, 11.225], [8.994, 0.52, 9.937], [8.086, 0.843, 7.731], [1.777, 7.264, 9.544], [3.244, 1.565, 8.301], [6.092, 9.52, 7.577], [2.228, 4.642, 10.553], [9.304, 9.105, 7.78], [6.905, 5.936, 5.774], [1.547, 9.244, 5.612], [5.449, 5.414, 8.024], [9.769, 4.477, 8.241], [0.288, 3.91, 7.14], [2.596, 6.413, 5.735], [3.144, 2.772, 12.31], [10.462, 9.365, 5.333], [8.308, 8.399, 9.983], [6.982, 0.121, 6.747], [8.274, 3.267, 15.089], [5.142, 4.111, 10.401], [2.14, 1.703, 5.623], [7.241, 3.47, 12.142], [5.281, 8.233, 11.165], [4.805, 9.402, 8.548], [7.857, 9.764, 5.679], [9.132, 3.082, 8.815], [3.852, 8.244, 11.915], [8.753, 5.523, 7.55], [1.642, 5.239, 5.137], [2.246, 3.006, 10.927], [5.622, 3.816, 5.872], [9.032, 7.354, 5.716], [8.516, 5.862, 5.986], [3.742, 1.573, 13.317], [4.952, 2.414, 6.221], [0.39, 7.486, 12.906], [9.152, 8.893, 6.144], [4.192, 6.049, 5.715], [2.104, 0.169, 5.071], [2.278, 7.878, 5.03], [9.487, 4.816, 5.126], [2.891, 2.059, 9.774], [2.241, 4.886, 15.697], [5.515, 5.344, 6.388], [2.284, 7.912, 8.112], [5.289, 9.442, 10.086], [2.138, 6.531, 7.29], [2.01, 1.713, 7.259], [9.421, 9.429, 9.394], [3.015, 9.09, 13.004], [1.215, 5.908, 10.239], [6.692, 3.548, 10.67], [3.814, 0.082, 8.139], [1.738, 9.137, 7.215], [10.464, 5.299, 9.429], [0.612, 6.55, 14.194], [5.46, 6.818, 10.348], [9.447, 8.21, 12.782], [8.307, 1.719, 9.064], [0.465, 4.179, 5.55], [3.65, 2.209, 5.273], [6.513, 8.337, 12.208], [6.896, 10.488, 23.759], [1.648, 3.477, 23.777], [8.196, 7.693, 19.808], [1.648, 10.482, 23.765], [4.091, 6.974, 23.826], [0.92, 8.654, 19.677], [5.52, 3.477, 22.285], [9.335, 3.481, 23.823], [6.895, 3.484, 23.753], [0.275, 10.482, 22.293], [9.337, 6.984, 23.817], [3.022, 0.186, 12.7], [6.362, 1.671, 15.562], [9.336, 3.287, 17.484], [0.323, 3.544, 20.092], [7.43, 2.524, 17.097], [9.98, 2.08, 15.365], [1.648, 6.984, 23.775], [4.091, 3.472, 23.821], [0.277, 3.483, 22.302], [2.68, 5.22, 19.868], [0.738, 0.396, 15.825], [9.66, 5.232, 22.007], [4.815, 1.744, 19.378], [1.684, 8.73, 21.813], [8.679, 0.83, 16.604], [5.662, 3.453, 20.219], [3.051, 3.212, 19.868], [6.932, 8.731, 21.808], [9.958, 4.716, 18.639], [9.658, 8.733, 22.001], [3.04, 0.564, 18.918], [1.687, 5.234, 21.82], [8.19, 8.732, 23.39], [2.94, 1.724, 23.398], [1.532, 1.85, 19.613], [2.59, 7.39, 19.724], [6.934, 5.24, 21.804], [2.786, 1.031, 16.772], [4.091, 10.474, 23.823], [0.575, 10.582, 20.171], [9.337, 10.482, 23.816], [8.187, 1.732, 23.387], [6.931, 1.733, 21.801], [3.447, 8.637, 14.463], [8.329, 5.636, 19.44], [9.659, 1.735, 22.003], [4.404, 1.725, 22.002], [3.956, 7.181, 16.638], [7.196, 7.617, 18.049], [4.409, 5.228, 22.01], [2.94, 8.724, 23.399], [4.38, 5.495, 18.882], [6.309, 5.139, 19.494], [8.187, 5.232, 23.39], [9.957, 9.823, 17.033], [5.521, 10.478, 22.291], [1.451, 5.305, 18.297], [-0.206, 7.061, 20.184], [8.948, 8.665, 15.809], [1.684, 1.737, 21.813], [4.407, 8.726, 22.008], [1.271, 2.058, 17.654], [6.897, 6.983, 23.769], [9.328, 9.064, 18.872], [0.278, 6.983, 22.298], [5.526, 6.978, 22.296], [2.943, 5.225, 23.403], [6.573, 3.031, 14.013], [6.622, 4.401, 17.594], [5.272, 10.42, 20.173], [5.959, 8.485, 15.405], [1.833, 4.66, 13.707], [4.491, 8.589, 19.034], [1.2, 8.916, 17.721], [6.06, 7.076, 20.207], [4.152, 2.356, 17.439], [4.018, 9.795, 16.731], [8.121, 7.096, 11.537], [6.946, 2.201, 9.801], [3.216, 1.75, 14.828], [9.226, 0.918, 13.829], [0.131, 0.456, 11.996], [7.908, 6.821, 16.276], [0.581, 3.166, 14.193], [5.343, 1.509, 13.155], [7.305, 10.234, 14.693], [9.786, 6.198, 17.128], [1.414, 6.741, 16.556], [4.372, 4.554, 16.596], [5.435, 4.436, 14.564], [6.566, 1.57, 18.499]]}, "run_times": ["melt and quench of 2 cells with the learned potential PET-MAD, 64 runs (164 atoms): 2,328 to 7,603 s each on 4 vCPUs (AMD EPYC, Intel Xeon).", "r²SCAN relaxation, 128 runs (164 atoms): 131 to 1,027 s each on 16 vCPUs (AMD EPYC, Intel Xeon).", "HSE06 single point, 4 runs (164 atoms): 417 to 1,067 s each on 16 vCPUs (AMD EPYC, Intel Xeon)."]}